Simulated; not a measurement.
{"formula": "CuH", "space_group": "P6_3mc", "property": "Seebeck coefficient against doping and temperature", "of": {"carriers": "electrons"}, "method": {"name": "Boltzmann equation at a constant relaxation time, on r²SCAN's bands with spin–orbit coupling", "program": "The DFT code and BoltzTraP2 26.3.1", "known_error": "In our tests on 18 doped crystals with gaps under 1 eV in r²SCAN, it missed 76 measured coefficients by 24 μV/K in the median, and nine in ten by under 100."}, "notes": ["BoltzTraP2 interpolated the bands from 429 k-points that symmetry leaves distinct, and misses further points near the edges by about 1 meV.", "Each mass is that of one parabolic band with as many electrons and the same conductivity or Seebeck coefficient. Those are of the electrons alone, and count the undoped crystal's own among them.", "The values without an axis are for grains of all orientations side by side.", "While one sign of carrier conducts, the coefficient depends on how the relaxation time changes with energy, and not on its length. The second set of values has scattering in proportion to the density of states, which in doped crystals missed measurements by more, nearly always falling short, and sometimes had the wrong sign.", "The highest power factor is sought among the dopings of 10¹⁷ to 10²¹ per cm³ that give the coefficient the carriers' own sign, and leave the Fermi level within 0.5 eV of the gap.", "Doping only moves the Fermi level in the static crystal's bands, which is crude at 10²¹ per cm³. Phonon drag and polarons are left out, and whether the crystal can be so doped or so heated isn't calculated."], "caution": "Some of these results are doubtful; see the notes after them.", "values": {"net_doping_per_cm3": [1e+18, 1e+19, 1e+20, 1e+21], "seebeck_coefficient_microvolt_per_K": {"300 K": [-503, -306, -126, -28], "600 K": [-572, -387, -196, -55], "900 K": [-172, -401, -240, -81]}, "seebeck_coefficient_with_scattering_by_density_of_states_microvolt_per_K": {"300 K": [-462, -269, -103, -16], "600 K": [-545, -355, -169, -36], "900 K": [-351, -389, -211, -55]}, "seebeck_coefficient_by_axis_microvolt_per_K": {"a": {"300 K": [-510, -314, -134, -47], "600 K": [-538, -401, -211, -88], "900 K": [273, -327, -268, -123]}, "c": {"300 K": [-502, -305, -125, -25], "600 K": [-576, -385, -194, -49], "900 K": [-322, -412, -236, -72]}}, "conductivity_over_relaxation_time_1e18_per_ohm_m_s": {"300 K": [0.068, 0.68, 6.9, 73], "600 K": [0.07, 0.69, 6.9, 73], "900 K": [0.25, 0.74, 7.0, 73]}, "conductivity_over_relaxation_time_by_axis_1e18_per_ohm_m_s": {"a": {"300 K": [0.01, 0.1, 1.1, 17], "600 K": [0.012, 0.11, 1.2, 18], "900 K": [0.095, 0.15, 1.3, 20]}, "c": {"300 K": [0.18, 1.8, 18, 180], "600 K": [0.19, 1.8, 18, 180], "900 K": [0.56, 1.9, 18, 180]}}, "undoped_seebeck_coefficient_microvolt_per_K": {"600 K": -70, "900 K": -47}, "undoped_seebeck_coefficient_with_scattering_by_density_of_states_microvolt_per_K": {"600 K": -311, "900 K": -285}, "undoped_seebeck_coefficient_by_axis_microvolt_per_K": {"a": {"600 K": 519, "900 K": 381}, "c": {"600 K": -324, "900 K": -233}}, "undoped_conductivity_over_relaxation_time_1e18_per_ohm_m_s": {"600 K": 0.012, "900 K": 0.23}, "undoped_conductivity_over_relaxation_time_by_axis_1e18_per_ohm_m_s": {"a": {"600 K": 0.0055, "900 K": 0.11}, "c": {"600 K": 0.026, "900 K": 0.49}}, "undoped_carriers_of_each_sign_per_cm3": {"600 K": 1e+17, "900 K": 1.9e+18}, "fermi_level_above_the_conduction_band_bottom_eV": {"300 K": [-0.09, -0.02, 0.06, 0.38], "600 K": [-0.22, -0.1, 0.04, 0.38], "900 K": [-0.31, -0.2, 0.0, 0.37]}, "conductivity_mass_in_electron_masses": {"300 K": [0.42, 0.42, 0.41, 0.39], "600 K": [0.41, 0.41, 0.41, 0.39], "900 K": [0.4, 0.4, 0.4, 0.38]}, "seebeck_mass_in_electron_masses": {"300 K": [1.1, 1.1, 1.0, 0.94], "600 K": [1.0, 1.0, 0.99, 0.94], "900 K": [0.98, 0.98, 0.97, 0.94]}, "highest_power_factor_over_relaxation_time_1e10_W_per_m_K2_s": {"300 K": 11, "600 K": 29, "900 K": 51}, "doping_at_that_power_factor_per_cm3": {"300 K": 8e+19, "600 K": 2e+20, "900 K": 4e+20}, "seebeck_coefficient_at_that_power_factor_microvolt_per_K": {"300 K": -140, "600 K": -140, "900 K": -134}, "gap_of_these_bands_eV": 0.71}, "structure": {"cell": {"a": 2.83, "c": 4.539}, "sites": [["Cu", "2b", "1/3", "2/3", 0], ["H", "2b", "1/3", "2/3", 0.3802]], "relaxed_in": "r²SCAN", "starting_structure": "a measured one from the Crystallography Open Database"}, "ground_state": {"method": "r²SCAN", "program": "dft", "energy_above_hull_meV_per_atom": 116, "magnetic_order": "none"}, "notes_on_the_results": {"notes": ["The undoped crystal's own electrons and holes change the coefficient by 10 μV/K or more up to 10¹⁸ per cm³ at 600 K and up to 10¹⁹ at 900 K, and the second set's often at heavier doping and lower temperature too. Those values hang on the gap, and on giving electrons and holes the same relaxation time. r²SCAN usually makes a gap too narrow. HSE06 gives these bands a gap of 1.46 eV.", "The bands have a gap of 0.71 eV, against a gap of 0.74 eV without spin–orbit coupling.", "Within 0.3 eV of their bottom, the conduction bands have minima at Γ (one valley).", "The undoped values hang on the gap, and the coefficient above all on the assumption that electrons and holes have the same relaxation time. At 300 K the gap is too wide for the sums to give them.", "The remaining notes are on the crystal's structure and ground state.", "Its volume ends 6% smaller than in the measured structure from which it began, which is beyond the usual error.", "Learned potentials relaxed some other structures of this formula and put them higher, and DFT didn't calculate them, so one may still be lower.", "At its size, the gap in r²SCAN is typically 20 to 40% too narrow, by our tests, and can be under half the real one."]}, "run_times": {"this_property": ["r²SCAN+SOC single point with band energies, 3 runs (4 atoms, 700 k-points): from 12 s (bands at 105 k-points) to 15 s (bands at 177 k-points) on 4 vCPUs (Intel Xeon), summing to 40 s.", "BoltzTraP2, band interpolation and Boltzmann transport (4 atoms, 8 bands, 429 irreducible k-points): 18 s on 4 vCPUs (AMD EPYC).", "BoltzTraP2, band interpolation and search for valleys (4 atoms, 8 bands, 429 irreducible k-points): 12 s on 4 vCPUs (AMD EPYC).", "Together these used 4.7 vCPU-minutes."]}}